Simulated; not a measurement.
{"series": "one dangling bond's passivants (at H203, a dangling bond on O, backed by two Al) in a stack of amorphous Al₂O₃ on monolayer MoS₂, by the passivant", "what_changes": "the passivant", "about": "These values are gathered from the members' own records, and the series may have further members that aren't given here. A pair of members is compared in the methods that have both. The methods disagree on it if two put it in opposite orders, each by more than any stated margin, and it's otherwise too close to tell if one is within that margin. Signs are counted likewise. A percentage is null where the mean size is within the margin. Agreement between methods doesn't show that they're right.", "quantities": [{"quantity": "the energy that passivation takes up, in eV, with atoms exchanged with their elements and the Fermi level at mid-gap in monolayer MoS₂", "methods_and_checks": ["Plane-wave PAW DFT, with waves that fade out about a cutoff of 510 eV and end at 561, the one k-point (¼, ¼, ¼) and 0.01 eV of Gaussian smearing. The meta-GGA r²SCAN and the screened hybrid HSE06 each relaxed all the atoms, at a fixed lattice. In this stack r²SCAN has rVV10 and HSE06 has D3(BJ), and the others have no dispersion. In the model that corrects for periodic images, the sheet has its bulk crystal's permittivities over one layer's spacing, and a further 0.6 Å of vacuum, with smoothed edges, parts it from the insulator on each side. That width was fitted to the far atoms' potentials in 58 charged states of such stacks with glasses, and in five with h-BN. The learned potential PET-MAD proposed the forms. Each defect is in its lowest held charge, and a group such as OH is whole unless a note says otherwise. A layer's band edges are calculated apart, in the same functional on a k-mesh, and lined up by the potential at its inner atoms. They are the bulk material's, and lack a thin layer's confinement, though a monolayer's are those of the lone sheet. A crystal's have r²SCAN's shift from spin–orbit coupling, which nothing else has, and a glass's lie in the tails of its bands. Against 10 measured activation energies of H₂'s reaction with dangling bonds and of the H's loss, with zero-point terms, HSE06 was 0.35 eV off on average (16% of their size). That missed our marks, but beat predicting no change between like cases. The others' mean misses were: HISS 0.36 eV (17%), r²SCAN 0.39 eV (18%). At the Si and Ge of a channel, its barriers counted from H₂ in the gas were on average 0.33 eV too low (21%), and its energies to free an H atom 0.48 eV too high (18%). Some of the measured barriers count from H₂ dissolved in the oxide, which could move that first error by 0.1 eV (6%) either way. Those are all in Si, SiGe, SiC or SiO₂, and no other material's, passivant's or step's energy was checked. r²SCAN's anharmonic X–H stretches were on average 2.6% from 12 measured ones, some of them on free surfaces. That failed our check, as it did no better between like cases than predicting no change. Against 10 measured levels of dangling bonds at Si and SiC under SiO₂, HSE06 was 0.58 eV off on average (28% of the gap). That failed our check, as it did no better between like cases than predicting no change. On Si its +1/0 levels were on average 0.31 eV too low (28%), and its 0/−1 levels 0.13 eV too high (12%). On SiC those of a C adatom over a second-layer C, which may not be the measured centre, were 2.01 eV too high (62%). Against 46 measured levels of main-group defects in bulk crystals, placed in the middle of such stacks' channels, HSE06 gave a value for 43, and was 0.13 eV off on average (7% of the gap). That missed our marks, but beat predicting no change between like cases. Against 24 measured levels of transition metals placed likewise, HSE06 was 0.18 eV off on average (13% of the gap). That passed our check. Against 9 measured levels in insulators, which are less surely assigned, HSE06 gave a value for 7, and was 0.54 eV off on average (8% of the insulator's calculated gap), mostly too low. That missed our marks, but beat predicting no change between like cases. Against 36 measured valence offsets at insulators, HSE06 was 0.73 eV off on average (36% of their size), mostly too low. That missed our marks, but beat predicting no change between like cases. HSE06's isotropic hyperfine couplings were a median of 22% from 9 measured ones. That missed our marks, but beat predicting no change between like cases. For amorphous Al₂O₃ on monolayer MoS₂, the HSE06 barrier for holes from MoS₂ into amorphous Al₂O₃, as a mean over its interfaces, is 2.48 eV (75%) under one laboratory's measurement, which was probably on sapphire. On amorphous Al₂O₃ on monolayer MoS₂: The disorder of so small a cell leaves a built-in field of about 0.4 V/nm in the film, in HSE06, which shifts its levels with depth."], "members": [{"member": "F in place of the O", "note": "At mid-gap HSE06 has the charge −1 when bare, and 0 with the passivant.", "HSE06": -2.71, "HISS": -2.95, "r²SCAN": -2.54}, {"member": "H", "note": "At mid-gap HSE06 has the charge −1 when bare, and 0 with the passivant.", "HSE06": -2.38, "HISS": -2.51, "r²SCAN": -2.1}], "agreement": {"margin": 0.05, "all methods": {"on_each_member's_sign": {"agree": 2, "disagree": 0}, "on_each_pair's_order": {"agree": 1, "disagree": 0}}, "HISS against HSE06": {"on_each_member's_sign": {"agree": 2, "disagree": 0}, "on_each_pair's_order": {"agree": 1, "disagree": 0}, "mean_difference": -0.185, "mean_absolute_difference_as_percent_of_the_mean_size": 7.3, "mean_absolute_difference_in_changes_between_members_as_percent_of_their_mean_size": 33.3}, "r²SCAN against HSE06": {"on_each_member's_sign": {"agree": 2, "disagree": 0}, "on_each_pair's_order": {"agree": 1, "disagree": 0}, "mean_difference": 0.225, "mean_absolute_difference_as_percent_of_the_mean_size": 8.8, "mean_absolute_difference_in_changes_between_members_as_percent_of_their_mean_size": 33.3}}}]}